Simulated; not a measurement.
{"formula": "Zr5Ga2Se2", "space_group": "Cmce", "property": "relaxed structure and formation energy", "method": {"name": "r²SCAN", "program": "dft", "known_error": "On compounds other than oxides and halides in our tests, it missed measured formation enthalpies by 0.06 eV per atom and volumes by 1.6% on average. Its competing phases and elements may have used any of our builds. Put on one zero, their energies agreed within 0.13 meV per atom in nine of ten, but about one magnetic run in fifty ended in another state."}, "notes": ["A learned potential took the relaxation's first steps, and DFT finished it. No distortion of lower symmetry was looked for, except any that an order of spins or orbitals brings, so the crystal may be unstable against one.", "The hull is built from a list of measured and predicted phases of these elements, in the same method. Most of those were relaxed by a learned potential and then loosely by DFT, which in a few left the potential's cell as it was.", "In our tests the cohesive energies of 22 transition metals missed by 0.4 eV per atom on average, and a compound carries its elements' errors in proportion.", "The states at the Fermi level are averaged over about 0.1 eV.", "A label such as Zr1 counts that element's sites, in the structure's order.", "Our list of phases has no other structure of this formula, so none was compared."], "values": {"formation_energy_eV_per_atom": -1.028, "energy_above_hull_meV_per_atom": 7, "cohesive_energy_eV_per_atom": 5.38, "band_gap_eV": 0.0, "states_at_fermi_level_per_eV_per_atom": 0.35, "unenhanced_sommerfeld_coefficient_mJ_per_K2_per_mol_of_atoms": 0.83, "density_g_per_cm3": 7.07, "volume_Å3_per_atom": 19.66, "magnetic_order": "none", "dimensions_of_bonding": 3, "is_polar": false, "nearest_neighbours_Å": {"Ga–Ga": 2.59, "Zr–Se": 2.76, "Zr–Ga": 2.8}, "neighbours": {"Zr1": "2 Se at 2.76 Å, 4 Ga (2 at 2.82 and 2 at 2.84 Å) and 8 Zr at 3.26 Å", "Zr2": "3 Ga (1 at 2.80, 1 at 2.82 and 1 at 2.84 Å), 3 Se (1 at 2.81, 1 at 2.82 and 1 at 2.83 Å) and 9 Zr at 3.26 to 3.81 Å", "Ga": "1 Ga at 2.59 Å and 8 Zr (2 at 2.80, 3 at 2.82 and 3 at 2.84 Å)", "Se": "7 Zr at 2.76 to 2.83 Å"}, "lowest_mixture_of_other_formulas": [{"formula": "Zr3Ga2", "space_group": "P4/mbm", "share_of_atoms": 0.556, "formation_energy_eV_per_atom": -0.619, "structure_is_from": "the Materials Project"}, {"formula": "ZrSe", "space_group": "P-6m2", "share_of_atoms": 0.444, "formation_energy_eV_per_atom": -1.554, "structure_is_from": "the Materials Project"}], "energy_above_that_mixture_meV_per_atom": 7}, "structure": {"cell": {"a": 13.705, "b": 7.226, "c": 7.148}, "sites": [["Zr", "4a", 0, 0, 0], ["Zr", "16g", 0.1355, 0.1675, 0.3338], ["Ga", "8f", 0, 0.1277, 0.6273], ["Se", "8d", 0.2015, 0, 0]], "relaxed_in": "r²SCAN", "before_relaxation": {"source": "a guess, made by putting other elements into another crystal's structure, and relaxing or resizing it with learned potentials", "space_group": "Cmce", "cell": {"a": 13.765, "b": 7.207, "c": 7.138}, "sites": [["Zr", "4a", 0, 0, 0], ["Zr", "16g", 0.1339, 0.1697, 0.3316], ["Ga", "8f", 0, 0.1266, 0.6273], ["Se", "8d", 0.2041, 0, 0]]}}, "notes_on_the_results": {"notes": ["Through its 2 Se, Zr1 shares corners with 12 Zr (Zr–Se–Zr 71 to 143°). Through its 3 Se, Zr2 shares edges with 2 Zr, and corners with 14 Zr (Zr–Se–Zr 71 to 143°). That count leaves out Ga.", "The formation energy is relative to ω-Zr (lower in r²SCAN than its usual form), α-Ga and trigonal Se.", "The relaxed crystal is itself among the listed phases, one built by analogy with a form of Sc₅Ga₂Se₂.", "No lower state came from starting with parallel spins."]}, "run_times": {"relaxation_and_ground_state": ["The learned potential PET-MAD, first guess at the structure, which DFT may not use (18 atoms): 12 s on 4 vCPUs (AMD EPYC).", "r²SCAN single point, 2 runs (18 atoms): 20 s (96 k-points, light settings) and 35 s (36 k-points, spin-polarised) on 4 vCPUs (AMD EPYC).", "r²SCAN single point, 3 runs (18 atoms): from 13 s (96 k-points, spin-polarised, light settings) to 17 s (256 k-points) on 16 vCPUs (AMD EPYC), summing to 44 s.", "r²SCAN relaxation (18 atoms, 120 k-points, 5 steps): 19 s on 16 vCPUs (AMD EPYC).", "r²SCAN single point with band energies (18 atoms, 128 k-points, bands at 127 k-points): 30 s on 16 vCPUs (AMD EPYC).", "Together these used 29 vCPU-minutes."]}}